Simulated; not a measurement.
{"formula": "AuCr(SO4)2", "space_group": "C2/m", "property": "magnetocrystalline anisotropy and orbital moments", "method": {"name": "r²SCAN with spin–orbit coupling, in the projected form, by second variation", "program": "dft", "known_error": "On insulators with first-row d³ or high-spin d⁵ ions in our tests, it missed the measured anisotropy by up to 0.35 meV per magnetic atom. On eight of those in the DFT code, second variation missed by up to 0.13 meV, which was half of that crystal's measured value, and gave the wrong sign for one with a tiny anisotropy. r²SCAN has no unique form for spins that can tilt. On 60 random magnets with small cells, in the DFT code but with older PAW data and coarser k-meshes, the spin–orbit part in its multicollinear form, which we trust less, differed from the projected form's by a median of 21%, and had the other sign for 6. In the projected form, second variation came within 10% of self-consistent runs for 56 of the 58 of those that had both."}, "notes": ["These values belong to the calculated collinear order, which may well not be the real one, and another order would have others.", "In the calculated order, spins are opposed in half of the Cr–Cr pairs at 4.90 Å and in all at 5.16 Å. The real crystal's pattern can be another.", "Spin–orbit coupling is added to the collinear state by second variation. In r²SCAN the spin moments within atomic spheres are Cr ±2.40 μB. This calculation leaves out the U, so its moments and gap differ from the ground state's. Without spin–orbit coupling, and on a rough k-mesh, the gap is about 2.4 eV.", "With so heavy an element, second variation can be a third off a self-consistent result.", "The anisotropy is for 0 K, and includes the dipolar energy. We haven't tested the orbital moments against measurements.", "The remaining notes are on the crystal's structure and ground state.", "In our tests on oxides, the gap in r²SCAN with a U missed measured ones by 0.5 eV on average, and was about as often too wide as too narrow.", "With spin–orbit coupling a gap in r²SCAN+U is usually too narrow, so it needn't be nearer the real one than the gap without.", "r²SCAN+U can choose the wrong magnetic order, or give one to a crystal that really has none."], "caution": "Some of these results are doubtful; see the notes after them.", "structure": {"cell": {"a": 8.336, "b": 5.16, "c": 8.031, "beta": 100.57}, "sites": [["Au", "2a", 0, 0, 0], ["Cr", "2c", 0, 0, 0.5], ["S", "4i", 0.3206, 0, 0.3039], ["O", "4i", 0.2138, 0, 0.4304], ["O", "4i", 0.2352, 0, 0.127], ["O", "8j", 0.0736, 0.2673, 0.6729]], "relaxed_in": "r²SCAN+U (U = 1 eV on Cr)", "starting_structure": "a calculated one from the Alexandria database"}, "values": {"anisotropy_constant_MJ_per_m3": 0.045, "anisotropy_energy_meV_per_magnetic_atom": 0.048, "easy_axis": "[0.73 −0.09 1]", "hard_axis": "[0.09 1 −0.02]", "direction_is_clear_of_the_known_error": false, "orbital_moments_μB": {"spins along [0.73 −0.09 1]": {"Cr": -0.029}, "spins along [1 −0.32 −0.71]": {"Cr": -0.026}}}, "ground_state": {"method": "r²SCAN+U", "program": "dft", "energy_above_hull_meV_per_atom": 63, "magnetic_order": "antiferromagnetic"}, "notes_on_the_results": {"notes": ["The easiest direction comes out as [0.73 −0.09 1]. Spins along [1 −0.32 −0.71] cost 0.048 meV per magnetic atom more, and along [0.09 1 −0.02], the hardest, 0.098. The barrier between the first two is K = 0.045 MJ/m³. K is less than semilocal functionals usually miss by in an insulator, so which direction is easier isn't settled. The order has less symmetry than the crystal, and this is for the domain whose spins are reversed by the shortest step along [110] and kept by that along [1 −1 0].", "In meV per magnetic atom, the energy along [1 −0.32 −0.71] less that along [0.73 −0.09 1] is made of +0.050 from spin–orbit coupling in second variation and −0.002 from the dipolar fields between the atoms (without a sample's shape). Half the change in each element's spin–orbit energy is Au +0.009, Cr +0.036, S +0.002, O +0.003. That splits what two elements cause together equally between them, and would add up to the first part if second order were exact.", "Orbital moments are means over a site's atoms, projected on orthogonalised (Löwdin) atomic orbitals, in second variation, and positive where parallel to the atom's spin.", "The dipolar part is summed over the spin density of the run without spin–orbit coupling. It leaves out each atom's field on itself, taking an atom to be all the points that lie nearest to it. With touching spheres as the atoms, it would be −0.001 meV per magnetic atom, in place of −0.002.", "In its projected form, r²SCAN sees the spin density only along the direction that is being tested, so a tilt of the spins away from that direction has no exchange field.", "The finest k-mesh has 256 points, with a smearing of 0.05 eV. The directions are compared by their free energies at that smearing. The PAW data and the cutoff, of 594 eV, are the defaults of the DFT code."]}, "run_times": {"this_property": ["r²SCAN single point (24 atoms, 32 k-points, spin-polarised): 21 s on 4 vCPUs (Intel Xeon).", "NumPy and SciPy, dipolar sum over the spin density: 12 s on 4 vCPUs (Intel Xeon).", "r²SCAN single point with force-theorem magnetic anisotropy, continued from the converged state, 2 runs (24 atoms, 32 k-points, spin-polarised): 86 s and 5.3 min (256-point k-mesh for the non-self-consistent bands) on 4 vCPUs (Intel Xeon).", "Together these used 29 vCPU-minutes."]}}